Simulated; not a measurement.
{"formula": "BiF3", "space_group": "Pnma", "property": "orbital make-up of the electronic states", "method": {"name": "r²SCAN, with Löwdin's projections of the states", "program": "our DFT code", "known_error": "In our tests on 61 crystals, our DFT code and VASP agreed within 0.05 eV on a centre and 1 point on a share nine times in ten, but another choice of orbitals often changes a share by 10 to 60% of itself, and typically moves a centre by 0.1 eV, or by 0.3 for an early metal's d and 0.7 for a metal's p."}, "notes": ["Our DFT code projects the states on free atoms' orbitals, made orthogonal by Löwdin's method, and our own script averages over energy, so counts and shares are approximate.", "A shell's centre is the mean energy of the middle 80% of its filled states, over all its element's atoms, and its marks are the means around their 10% and 90% points. Its count includes its share of the bonds, so a formally empty shell has one too.", "What a shell has below the lowest energy that is counted, as in the 2s bands of N, O and F, is left out, so its count can be short.", "Energies are from the valence-band top, and states are counted down to −12 eV, or −17 for Bi 6s. A shell may have gaps between its marks, so its centre is a mean and needn't be a level. Weight in a distant band can pull a mark far out, and the centre too.", "The shares of the highest filled and the lowest empty state are means over any states that are degenerate with them. Those within 0.3 eV can differ, since a flatter band nearby can outweigh that state.", "The rest of the states lies in shells that aren't named, such as most elements' outer s, or in no orbital, as between the atoms.", "These states are calculated without spin–orbit coupling, which would split Bi 6p.", "The remaining notes are on the crystal's structure and ground state.", "Without spin–orbit coupling, the gap in r²SCAN of a compound of Pb, Bi or Po can be far wider than the real one, as it is in PbTe and Bi₂Te₃.", "With spin–orbit coupling a gap in r²SCAN is usually too narrow, so it needn't be nearer the real one than the gap without."], "structure": {"cell": {"a": 6.552, "b": 7.051, "c": 4.814}, "sites": [["Bi", "4c", 0.1368, 0.25, 0.0355], ["F", "4c", 0.4635, 0.25, 0.876], ["F", "8d", 0.1641, 0.5594, 0.8593]], "relaxed_in": "r²SCAN", "starting_structure": "a calculated one from the Materials Project"}, "values": {"filled_shells": {"Bi 6s": {"electrons_per_atom": 1.9, "centre_eV": -6.97, "lower_mark_eV": -9.2, "upper_mark_eV": -0.4}, "Bi 6p": {"electrons_per_atom": 0.9, "centre_eV": -3.96, "lower_mark_eV": -4.7, "upper_mark_eV": -2.6}, "F 2p": {"electrons_per_atom": 5.6, "centre_eV": -2.57, "lower_mark_eV": -4.5, "upper_mark_eV": -1.2}}, "shares_within_0.3_eV_of_the_valence_band_top_percent": {"F 2p": 70, "Bi 6s": 27, "Bi 6p": 2, "the rest": 1}, "shares_within_0.3_eV_of_the_conduction_band_bottom_percent": {"Bi 6p": 78, "F 2p": 11, "Bi 6s": 1, "the rest": 11}, "shares_of_the_highest_filled_state_percent": {"F 2p": 69, "Bi 6s": 29, "Bi 6p": 1, "the rest": 1}, "shares_of_the_lowest_empty_state_percent": {"Bi 6p": 77, "F 2p": 12, "the rest": 11}}, "ground_state": {"method": "r²SCAN", "program": "our DFT code", "energy_above_hull_meV_per_atom": 0, "magnetic_order": "none"}, "notes_on_the_results": {"notes": ["The remaining notes are on the crystal's structure and ground state.", "Only estimates put some other structures of this formula higher, so one may still be lower. They rest partly on stored DFT results in ABINIT's r²SCAN and our DFT code's r²SCAN+D4, shifted by a fit to the scale of our DFT code's r²SCAN, and partly on structures that a learned potential relaxed, and DFT didn't."]}, "run_times": {"this_property": ["Our DFT code, r²SCAN single point with density of states (16 atoms, 80 k-points, 864-point k-mesh for the density of states): 34 s on 16 vCPUs (AMD EPYC)."]}}